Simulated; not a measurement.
{"formula": "HfZrCo2Zn", "space_group": "Imm2", "property": "magnetic ground state among collinear orders", "method": {"name": "r²SCAN", "program": "dft", "known_error": "On metals of V to Ni other than oxides and halides in our tests, it told rightly whether a magnet has a net moment or is an antiferromagnet in 82 of 96, made strong magnets' net moments 14% too large on average, and gave moments to 13 of 22 that have no magnetic order. Its competing phases and elements may have used any of our builds. Put on one zero, their energies agreed within 0.13 meV per atom in nine of ten, but about one magnetic run in fifty ended in another state."}, "notes": ["The moments are spins alone, and a site's is that within a sphere whose radius is about 0.4 of its atom's shortest bond.", "The values with spin–orbit coupling rest on a further run, with no atom moved and the spins started along c. All the others leave it out.", "r²SCAN puts the magnetic metals Cr, Fe and Co too low in energy beside many of their compounds, so one that has been made can seem unstable, most of all where that element is among its competing phases.", "Plain r²SCAN's moments in the antiferromagnetic metals that we tested were about right where the measured ones are large, but 1 to 2 μB too high where those are about 2 μB or less. Plain r²SCAN also gives moments, small or large, to many metals that have no magnetic order."], "caution": "Some of these results are doubtful; see the notes after them.", "structure": {"cell": {"a": 4.106, "b": 5.122, "c": 7.432}, "sites": [["Hf", "2a", 0, 0, 0], ["Zr", "2a", 0, 0, 0.417], ["Co", "4d", 0, 0.2823, 0.7066], ["Zn", "2b", 0, 0.5, 0.2084]], "relaxed_in": "r²SCAN", "starting_structure": "a calculated one from the Open Quantum Materials Database"}, "values": {"magnetic_order": "antiferromagnetic", "kind_of_order_is_decided_in_this_method": true, "net_moment_μB_per_formula_unit": 0.0, "site_moments_μB": {"Zr": [0.05, -0.05], "Co": [0.88, -0.88]}, "with_spin_orbit": {"sizes_of_spin_moments_μB": {"Co": 0.88}}, "without_it_on_the_same_k_points": {"sizes_of_spin_moments_μB": {"Co": 0.88}}, "list_of_orders": [{"order": "the ground state's order (spins opposed in none of the Co–Co pairs at 2.89 Å, none at 4.11 Å, all at 4.26 Å and none at 7.43 Å)", "energy_meV_per_magnetic_atom": -5.1}, {"order": "spins opposed in all of the Co–Co pairs at 2.89 Å, none at 4.11 Å, half at 4.26 Å and all at 7.43 Å", "energy_meV_per_magnetic_atom": -1.7}, {"order": "parallel spins", "energy_meV_per_magnetic_atom": 0}, {"order": "spins opposed in all of the Co–Co pairs at 2.89 Å, all at 4.11 Å, half at 4.26 Å and none at 7.43 Å", "energy_meV_per_magnetic_atom": 4.4}]}, "ground_state": {"method": "r²SCAN", "program": "dft", "energy_above_hull_meV_per_atom": 72}, "notes_on_the_results": {"notes": ["By their coarse meshes of k-points, the list's energies can be several meV off.", "Spins are parallel out to 4.11 Å, and opposed in all of the Co–Co pairs at 4.26 Å and in none at 4.67 Å. The spins form alternating (001) layers, 3.7 Å apart.", "This is the lowest state found from 11 collinear starts. The list's distances and energies, per Co, are from rougher runs with fewer k-points, on the structure relaxed from parallel spins. With the two compared states relaxed and with the full k-points, this state lies 5.6 meV per Co below parallel spins. The list leaves out further states, from +6.9 up."]}}